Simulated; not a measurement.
{"formula": "NbZn16", "space_group": "Cmcm", "property": "vacancy", "of": {"defect": "Nb vacancy", "charge": 0}, "method": {"name": "r²SCAN supercell, relaxed in a fixed cell", "program": "dft", "known_error": "In 25 pure metals the vacancy's energy was 0.3 eV from the measured one on average and up to 1.1 eV off; no alloy or metallic compound was checked, and of magnetic compounds only two oxides, whose O vacancies were 0.3 and 0.9 eV too high."}, "notes": ["It is in a supercell of 102 atoms that repeats every 11.3 Å.", "In the compound the chemical potential of Nb is at most its element's, and wherever it is lower, the vacancy costs less by as much."], "values": {"formation_energy_with_its_atom_put_in_its_element_eV": 1.95, "the_same_with_no_atom_moved_eV": 2.25, "element_as": "bcc Nb (space group Im-3m)", "change_of_net_moment_muB": 0.0}, "structure": {"cell": {"a": 7.622, "b": 11.278, "c": 11.468}, "sites": [["Nb", "4c", 0, 0.0472, 0.25], ["Zn", "4a", 0, 0, 0], ["Zn", "4c", 0, 0.2907, 0.25], ["Zn", "8f", 0, 0.1769, 0.64], ["Zn", "8f", 0, 0.3808, 0.533], ["Zn", "8g", 0.1628, 0.6423, 0.25], ["Zn", "16h", 0.1681, 0.1869, 0.0692], ["Zn", "16h", 0.2041, 0.4464, 0.1331]], "relaxed_in": "r²SCAN", "starting_structure": "a calculated one from the Materials Project"}, "ground_state": {"method": "r²SCAN", "program": "dft", "energy_above_hull_meV_per_atom": 0, "magnetic_order": "none"}, "notes_on_the_results": {"notes": ["Relaxing moves the nearest atoms: 15 Zn by between 0.23 Å inwards and 0.06 Å outwards.", "A learned potential (PET-OMat) gave DFT its first guess, and found no other low minimum by pushing the atoms around this vacancy."]}, "run_times": {"this_property": ["The learned potential PET-OMat, relaxations of a supercell with a vacancy (101 atoms, 1 defect position): 66 s on 16 vCPUs (AMD EPYC).", "r²SCAN relaxation in a fixed cell, 2 runs (3×3×3 k-mesh, 5 steps): 2.0 min (102 atoms) and 2.2 min (101 atoms) on 16 vCPUs (AMD EPYC).", "r²SCAN single point, 6 runs: from 14 s (34 atoms, 81 k-points) to 3.8 min (101 atoms, 90 k-points) on 16 vCPUs (AMD EPYC), summing to 12 min.", "Together these used 4.7 vCPU-hours.", "Its runs, timed or not, include those on the perfect crystal, but not any shared ones behind its element's energy."]}}